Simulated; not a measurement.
{"formula": "Na3LiFeH6", "space_group": "R-3m", "property": "relaxed structure and formation energy", "method": {"name": "r²SCAN", "program": "dft", "known_error": "On compounds other than oxides and halides in our tests, it missed measured formation enthalpies by 0.06 eV per atom and volumes by 1.6% on average. Its competing phases and elements may have used any of our builds. Put on one zero, their energies agreed within 0.13 meV per atom in nine of ten, but about one magnetic run in fifty ended in another state."}, "notes": ["A learned potential took the relaxation's first steps, and DFT finished it. No distortion of lower symmetry was looked for, except any that an order of spins or orbitals brings, so the crystal may be unstable against one.", "The hull is built from a list of measured and predicted phases of these elements, in the same method. Most of those were relaxed by a learned potential and then loosely by DFT, which in a few left the potential's cell as it was.", "In our tests the cohesive energies of 22 transition metals missed by 0.4 eV per atom on average, and a compound carries its elements' errors in proportion.", "The formation energy leaves out zero-point energy, which matters with so much hydrogen.", "Our list of phases has no other structure of this formula, so none was compared.", "The gap in r²SCAN is typically 20 to 30% too narrow, by our tests.", "r²SCAN puts the magnetic metals Cr, Fe and Co too low in energy beside many of their compounds, so this crystal's energy above the hull may be too high."], "values": {"formation_energy_eV_per_atom": -0.264, "energy_above_hull_meV_per_atom": 19, "cohesive_energy_eV_per_atom": 2.4, "band_gap_eV": 1.79, "gap_is_direct": false, "least_direct_gap_eV": 1.83, "density_g_per_cm3": 1.8, "volume_Å3_per_atom": 11.55, "magnetic_order": "none", "dimensions_of_bonding": 3, "is_polar": false, "nearest_neighbours_Å": {"Fe–H": 1.63, "Li–H": 1.98, "Na–H": 2.29}, "neighbours": {"Na": "6 H (2 at 2.29 and 4 at 2.37 Å)", "Li": "6 H at 1.98 Å", "Fe": "6 H at 1.63 Å [FeH₆ octahedron]", "H": "1 Fe at 1.63 Å, 1 Li at 1.98 Å and 3 Na (1 at 2.29 and 2 at 2.37 Å)"}, "shortest_distances_of_other_pairs_Å": {"Li–Fe": 2.46, "Na–Fe": 2.85, "Na–Na": 3.19, "Na–Li": 3.19}, "lowest_mixture_of_other_formulas": [{"formula": "Na3FeH7", "space_group": "P4_2/mnm", "share_of_atoms": 0.375, "formation_energy_eV_per_atom": -0.223, "structure_is_from": "OQMD"}, {"formula": "NaH", "space_group": "Fm-3m", "share_of_atoms": 0.341, "formation_energy_eV_per_atom": -0.288, "structure_is_from": "the Materials Project"}, {"formula": "Li4FeH6", "space_group": "R-3c", "share_of_atoms": 0.25, "formation_energy_eV_per_atom": -0.402, "structure_is_by_analogy": true}, {"formula": "Fe", "share_of_atoms": 0.034}], "energy_above_that_mixture_meV_per_atom": 19}, "structure": {"cell": {"a": 9.465, "c": 4.912}, "sites": [["Na", "9d", 0.5, 0, 0.5], ["Li", "3b", 0, 0, 0.5], ["Fe", "3a", 0, 0, 0], ["H", "18h", 0.0799, 0.9201, 0.1978]], "relaxed_in": "r²SCAN", "before_relaxation": {"source": "a calculated one, made by putting other elements into a structure from the Materials Project or the Crystallography Open Database and relaxing it with the learned potential PET-OMat", "space_group": "R-3m", "cell": {"a": 9.484, "c": 4.974}, "sites": [["Na", "9d", 0.5, 0, 0.5], ["Li", "3b", 0, 0, 0.5], ["Fe", "3a", 0, 0, 0], ["H", "18h", 0.0795, 0.9205, 0.1975]]}}, "notes_on_the_results": {"notes": ["Through its 6 H, Na shares faces with 2 Fe, edges with 4 Na and 2 Li, and corners with 4 Na (Na–H–Na 172°) and 2 Li. Through its 6 H, Li shares faces with 2 Fe, edges with 6 Na, and corners with 6 Na. Through its 6 H, Fe shares faces with 6 Na and 2 Li.", "The formation energy is relative to bcc Na, bcc Li, ferromagnetic bcc Fe and H₂ molecules.", "No moments survive from a start with parallel spins.", "The band gap is indirect, from the zone-boundary point k = (0.5, 0.5, 0) to the zone-boundary point k = (0, 1, 0.5). The least direct gap lies at the zone-boundary point k = (0, 1, 0.5). Here k is in the reciprocal axes of the conventional cell."]}, "run_times": {"relaxation_and_ground_state": ["The learned potential PET-OMat, first guess at the structure, which DFT may not use (11 atoms): 7 s on 4 vCPUs (AMD EPYC).", "r²SCAN single point, 2 runs (11 atoms): 9 s (80 k-points, spin-polarised) and 9 s (392 k-points) on 4 vCPUs (Intel Xeon).", "r²SCAN relaxation (11 atoms, 80 k-points, 4 steps): 8 s on 4 vCPUs (Intel Xeon).", "r²SCAN single point with band energies, 3 runs (11 atoms, 80 k-points): from 5 s (bands at 11 k-points) to 14 s (bands at 79 k-points) on 4 vCPUs (Intel Xeon), summing to 25 s.", "Together these used 3.9 vCPU-minutes."]}}